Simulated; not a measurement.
{"formula": "La2MgIr4Sn3", "space_group": "P-4m2", "property": "electric field gradients and quadrupole couplings", "method": {"name": "r²SCAN", "program": "dft", "known_error": "These runs use's own PAW data, which differ from the ground state's."}, "notes": ["The gradients are for atoms at rest. Vzz is the tensor's principal value of largest size. A coupling is the size of eQVzz/h, for the isotope's tabulated quadrupole moment Q (Stone, IAEA, INDC(NDS)-0833, 2021). A site's number counts its element's sites in the structure's order.", "Spin–orbit coupling is left out, which can move the gradients at and beside Ir and Sn. In our tests it moved some heavy elements' by next to nothing, and Bi's in Bi₂Se₃ by over half."], "caution": "Some of these results are doubtful; see the notes after them.", "values": {"sites": {"La": {"Vzz_1e21_V_per_m2": 4.88, "asymmetry": 0.85, "isotope": "139La", "quadrupole_coupling_size_MHz": 24.3, "highest_NQR_line_MHz": 4.81}, "Mg": {"Vzz_1e21_V_per_m2": 0.21, "asymmetry": 0.0, "isotope": "25Mg", "quadrupole_coupling_size_MHz": 0.99, "highest_NQR_line_MHz": 0.297}, "Ir1": {"Vzz_1e21_V_per_m2": 6.23, "asymmetry": 0.0, "Vzz_axis": "along c", "isotope": "191Ir", "quadrupole_coupling_size_MHz": 123, "highest_NQR_line_MHz": 61.4}, "Ir2": {"Vzz_1e21_V_per_m2": 4.24, "asymmetry": 0.0, "Vzz_axis": "along c", "isotope": "191Ir", "quadrupole_coupling_size_MHz": 83.6, "highest_NQR_line_MHz": 41.8}, "Ir3": {"Vzz_1e21_V_per_m2": 22.8, "asymmetry": 0.38, "Vzz_axis": "at right angles to c", "isotope": "191Ir", "quadrupole_coupling_size_MHz": 449, "highest_NQR_line_MHz": 230}, "Sn1": {"Vzz_1e21_V_per_m2": -3.55, "asymmetry": 0.0}, "Sn2": {"Vzz_1e21_V_per_m2": -6.99, "asymmetry": 0.06}}}, "structure": {"cell": {"a": 4.376, "c": 11.255}, "sites": [["La", "2g", 0, 0.5, 0.2507], ["Mg", "1a", 0, 0, 0], ["Ir", "1c", 0.5, 0.5, 0.5], ["Ir", "1d", 0, 0, 0.5], ["Ir", "2g", 0, 0.5, 0.8611], ["Sn", "1b", 0.5, 0.5, 0], ["Sn", "2g", 0, 0.5, 0.6284]], "relaxed_in": "r²SCAN", "starting_structure": "a calculated one from the Alexandria database"}, "ground_state": {"method": "r²SCAN", "program": "dft", "energy_above_hull_meV_per_atom": 37, "magnetic_order": "none"}, "notes_on_the_results": {"notes": ["By Löwdin's projections in the DFT code, Ir1's d orbitals hold 8.17 electrons, and dxy + dx²−y² − (dxz + dyz)/2 − dz² is −0.14, with z along the axis of Vzz; Ir2's d orbitals hold 8.17 electrons, and dxy + dx²−y² − (dxz + dyz)/2 − dz² is −0.13, with z along the axis of Vzz; Ir3's d orbitals hold 8.39 electrons, and dxy + dx²−y² − (dxz + dyz)/2 − dz² is −0.14, with z along the axis of Vzz. These counts move charge from anions to cations, so they compare only between sites with like neighbours, and to about 0.03 electron. A positive imbalance makes Vzz more positive, but uneven p orbitals, which aren't counted, often outweigh it.", "The gradient at Ir1, Ir2 and Ir3 is less sure than the known error says.", "At La, Mg, Sn1 and Sn2, a coarser mesh of k-points may change the gradient by up to a quarter, or by 0.04 × 10²¹ V/m² where it is small.", "Where the asymmetry is near 1, Vzz's sign and axis say little."]}, "run_times": {"this_property": ["r²SCAN single point with electric field gradients (10 atoms, 1,690 k-points): 3.6 min on 4 vCPUs (Intel Xeon).", "r²SCAN single point with electric field gradients on a coarser k-mesh as a check (10 atoms, 864 k-points): 1.8 min on 4 vCPUs (Intel Xeon).", "r²SCAN single point (10 atoms, 384 k-points): 36 s on 4 vCPUs (AMD EPYC).", "Together these used 24 vCPU-minutes."]}}